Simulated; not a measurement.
{"material": "amorphous Al₂O₃ on InGaP₂", "family": "amorphous insulators on silicon, germanium and other cubic channels", "design": {"channel": "InGaP2", "host": "Al", "guest": null, "share": 0.5, "nitrogen": 0}, "what": "one periodic stack of amorphous Al₂O₃ and InGaP₂(001), with two interfaces", "formula": "Al62Ga24In24O105P40", "method": "A stack is periodic, with two abrupt interfaces on InGaP₂(001), and has no native oxide, interlayer, hydrogen or fixed charge. Both of the channel's faces end in Ga and In. The insulator has just enough extra anions to take the electrons of the faces' cut bonds. The channel is an unstrained, ordered cell of eight atoms, and not a random alloy. The insulator was melted and quenched between the faces by the learned potential PET-MAD, with every mass set to 25 u, under restraints that keep the channel whole, its back bonds free of anions, the anions apart and the film unpolarised. Then r²SCAN relaxed it for up to about eight steps at one k-point, with the channel's inner planes held, and lined up the two sides by the potentials at their atoms. The insulator's edges are medians over 6 cells of the glass alone, which PET-MAD quenched and r²SCAN relaxed. They are from PBE0 with 1/ε∞ of exact exchange, in one snapshot of PET-MAD's zero-point and 300 K vibrations. The channel's edges are HSE06's at r²SCAN's lattice, with the valence edge raised as spin–orbit coupling raises r²SCAN's. The code is our DFT code, but for the channel's lattice and spin–orbit shift and the glass's ε∞, which are VASP's.", "check_against_measurements": {"summary": "This method failed its check, against internal photoemission from one group on 12 channels and photoemission from seven groups on silicon. Between channels, a change in the insulator's conduction edge over the channel's valence edge was 0.68 eV off (root mean square), where 0.5 was allowed and predicting no change gives 0.70. A change of insulator was 0.69 eV off for electrons, against 0.64, and 0.87 for holes, against 0.92. Without silica, both were about twice as far off as predicting no change. Against internal photoemission, the conduction edges of insulators other than silica lay 0.5 eV too low on silicon, on average, and 0.5 eV too high on germanium. Barriers for holes were 0.7 eV too high on average, and Al₂O₃'s and HfO₂'s on silicon 0.9 to 2.3 eV too high. Nine of the alloy channels weren't compared, SiGe among them. The channel's gap, which the barrier for electrons subtracts, is unchecked, as are the density, the permittivity and the bonds.", "properties": {}}, "caveats": ["The potential feels no long-range field, and it sets where the ions near the interface end up, and so the interface's dipole. Melting eight pairs again in r²SCAN moved their mean barriers by up to 0.7 eV, and the standard errors leave that out.", "A stack has a gap if r²SCAN gives it over 0.3 eV at its one k-point. The others are averaged in, and the mean is unsound if they are the majority.", "By our own rule, a cell is partly crystallised if its cations' strongest Bragg peak is over half a perfect crystal's. Glassy ones have 0.15 to 0.4 of it, and some lie between.", "The hybrid's gaps of these glasses can miss those of real films by about 2 eV either way. Silica's is 9.9 eV against a measured 8.9 (Afanas'ev and Stesmans, 2000)."], "this_stack": {"electron_barrier_ev": 1.789, "hole_barrier_ev": 3.72, "r2scan_gap_at_one_k_point_ev": 2.023}, "mean_of_all_stacks": {"electron_barrier_ev": 2.255, "hole_barrier_ev": 3.254, "percent_with_a_gap": 100.0}, "partly_crystallised": false, "strongest_bragg_peak_of_the_cations": 0.212, "mean_atom_of_the_channel_faces": {"bonds_to_insulator_anions": 2.25, "bonds_to_insulator_cations": 0.312, "bonds_along_the_face": 0.0, "share_with_under_four_bonds": 0.0}, "largest_force_left_ev_angstrom": 0.088, "quench_ps": 13.8, "structure_from_learned_potential": {"lattice_angstrom": [[11.355, 0.0, 0.0], [0.0, 11.355, 0.0], [0.0, 0.0, 31.913]], "sites_fractional": [["Ga", 0.032, 0.0486, 0.4498], ["In", 0.2802, 0.2404, 0.4498], ["Ga", 0.0065, 0.4859, 0.4392], ["In", 0.2303, 0.7353, 0.447], ["Ga", 0.5367, 0.0197, 0.4439], ["In", 0.7667, 0.2781, 0.4483], ["Ga", 0.5209, 0.5259, 0.4494], ["In", 0.7572, 0.7406, 0.4395], ["P", 0.1341, 0.3643, 0.4003], ["P", 0.4046, 0.1273, 0.3994], ["P", 0.1201, 0.8863, 0.4038], ["P", 0.3905, 0.6319, 0.403], ["P", 0.6222, 0.388, 0.4028], ["P", 0.8973, 0.1435, 0.4031], ["P", 0.6254, 0.8771, 0.3999], ["P", 0.9002, 0.6248, 0.3985], ["Ga", 0.0086, 0.255, 0.3556], ["In", 0.2573, 0.0027, 0.357], ["Ga", 0.009, 0.7608, 0.3559], ["In", 0.2575, 0.5045, 0.3572], ["Ga", 0.5085, 0.2594, 0.3561], ["In", 0.7622, 0.0106, 0.3579], ["Ga", 0.5011, 0.753, 0.3566], ["In", 0.7545, 0.5036, 0.3551], ["P", 0.1144, 0.125, 0.3113], ["P", 0.3856, 0.375, 0.3113], ["P", 0.1144, 0.625, 0.3113], ["P", 0.3856, 0.875, 0.3113], ["P", 0.6144, 0.125, 0.3113], ["P", 0.8856, 0.375, 0.3113], ["P", 0.6144, 0.625, 0.3113], ["P", 0.8856, 0.875, 0.3113], ["Ga", 0.0, 0.0, 0.2669], ["In", 0.25, 0.25, 0.2669], ["Ga", 0.0, 0.5, 0.2669], ["In", 0.25, 0.75, 0.2669], ["Ga", 0.5, 0.0, 0.2669], ["In", 0.75, 0.25, 0.2669], ["Ga", 0.5, 0.5, 0.2669], ["In", 0.75, 0.75, 0.2669], ["P", 0.1144, 0.375, 0.2224], ["P", 0.3856, 0.125, 0.2224], ["P", 0.1144, 0.875, 0.2224], ["P", 0.3856, 0.625, 0.2224], ["P", 0.6144, 0.375, 0.2224], ["P", 0.8856, 0.125, 0.2224], ["P", 0.6144, 0.875, 0.2224], ["P", 0.8856, 0.625, 0.2224], ["Ga", 0.0, 0.25, 0.1779], ["In", 0.25, 0.0, 0.1779], ["Ga", 0.0, 0.75, 0.1779], ["In", 0.25, 0.5, 0.1779], ["Ga", 0.5, 0.25, 0.1779], ["In", 0.75, 0.0, 0.1779], ["Ga", 0.5, 0.75, 0.1779], ["In", 0.75, 0.5, 0.1779], ["P", 0.1144, 0.125, 0.1334], ["P", 0.3856, 0.375, 0.1334], ["P", 0.1144, 0.625, 0.1334], ["P", 0.3856, 0.875, 0.1334], ["P", 0.6144, 0.125, 0.1334], ["P", 0.8856, 0.375, 0.1334], ["P", 0.6144, 0.625, 0.1334], ["P", 0.8856, 0.875, 0.1334], ["Ga", 0.9974, 0.0072, 0.0901], ["In", 0.2437, 0.2517, 0.0859], ["Ga", 0.9988, 0.5007, 0.0873], ["In", 0.25, 0.7426, 0.0884], ["Ga", 0.5002, 0.0024, 0.0899], ["In", 0.7483, 0.2526, 0.0889], ["Ga", 0.4955, 0.4992, 0.0885], ["In", 0.7443, 0.7566, 0.0903], ["P", 0.1043, 0.3733, 0.0361], ["P", 0.3877, 0.1227, 0.0438], ["P", 0.1135, 0.8823, 0.0503], ["P", 0.3661, 0.5987, 0.0426], ["P", 0.6152, 0.3774, 0.0438], ["P", 0.8776, 0.1257, 0.0437], ["P", 0.6098, 0.879, 0.0441], ["P", 0.8786, 0.63, 0.0475], ["Ga", 0.9651, 0.2599, 0.995], ["In", 0.275, 0.9625, 0.0061], ["Ga", 0.9882, 0.7686, 0.0081], ["In", 0.2589, 0.4468, 0.9829], ["Ga", 0.5108, 0.2408, 0.0007], ["In", 0.7496, 0.999, 0.9974], ["Ga", 0.4844, 0.7405, 0.0108], ["In", 0.7246, 0.5346, 0.0039], ["O", 0.7753, 0.2618, 0.5173], ["O", 0.3463, 0.9379, 0.8905], ["O", 0.8994, 0.8246, 0.6511], ["O", 0.8917, 0.6642, 0.717], ["O", 0.2844, 0.0505, 0.7485], ["O", 0.9885, 0.5254, 0.8022], ["Al", 0.6084, 0.929, 0.7188], ["Al", 0.3492, 0.562, 0.8704], ["Al", 0.7668, 0.1476, 0.718], ["Al", 0.6314, 0.519, 0.6603], ["O", 0.4007, 0.4614, 0.5712], ["O", 0.6648, 0.9476, 0.7687], ["O", 0.5972, 0.0087, 0.8805], ["Al", 0.551, 0.743, 0.6025], ["Al", 0.9332, 0.4131, 0.8342], ["O", 0.3307, 0.0671, 0.641], ["Al", 0.7576, 0.3883, 0.9148], ["O", 0.0641, 0.0843, 0.718], ["Al", 0.02, 0.8847, 0.6141], ["Al", 0.6969, 0.3014, 0.7909], ["Al", 0.3296, 0.1894, 0.6051], ["Al", 0.4051, 0.3468, 0.5283], ["Al", 0.5294, 0.301, 0.7108], ["O", 0.2153, 0.0281, 0.9511], ["Al", 0.285, 0.4167, 0.7457], ["O", 0.7958, 0.7744, 0.503], ["O", 0.8027, 0.7319, 0.783], ["Al", 0.2648, 0.7043, 0.7569], ["O", 0.8441, 0.3023, 0.8092], ["O", 0.0263, 0.9243, 0.9026], ["O", 0.5888, 0.8338, 0.8325], ["O", 0.2957, 0.6152, 0.6319], ["O", 0.7345, 0.2349, 0.8978], ["Al", 0.1791, 0.9398, 0.9041], ["O", 0.8655, 0.201, 0.6833], ["Al", 0.9899, 0.0372, 0.7622], ["Al", 0.1849, 0.4114, 0.8909], ["O", 0.6614, 0.6308, 0.8807], ["O", 0.372, 0.9663, 0.5629], ["Al", 0.183, 0.1742, 0.7519], ["O", 0.848, 0.101, 0.766], ["O", 0.4279, 0.8341, 0.6346], ["Al", 0.0469, 0.5037, 0.5858], ["O", 0.1115, 0.7079, 0.7749], ["Al", 0.8917, 0.8865, 0.5246], ["O", 0.9482, 0.8884, 0.7689], ["Al", 0.3518, 0.1006, 0.6972], ["O", 0.8826, 0.8638, 0.9787], ["O", 0.9038, 0.4014, 0.4745], ["O", 0.4496, 0.2479, 0.5754], ["O", 0.0958, 0.6874, 0.9806], ["O", 0.9652, 0.9491, 0.4843], ["Al", 0.1679, 0.4976, 0.512], ["Al", 0.8764, 0.1723, 0.9187], ["Al", 0.9032, 0.6666, 0.6615], ["O", 0.7855, 0.9961, 0.5416], ["O", 0.8265, 0.4678, 0.8709], ["O", 0.8562, 0.3098, 0.9532], ["O", 0.631, 0.4408, 0.8023], ["O", 0.6635, 0.8713, 0.6145], ["Al", 0.3149, 0.9268, 0.6145], ["Al", 0.0749, 0.1822, 0.8467], ["O", 0.6872, 0.7983, 0.7007], ["O", 0.1292, 0.162, 0.4797], ["O", 0.2495, 0.2246, 0.7029], ["O", 0.5745, 0.6666, 0.7655], ["O", 0.5888, 0.0798, 0.5513], ["O", 0.0688, 0.342, 0.8577], ["O", 0.7812, 0.9795, 0.8338], ["O", 0.0111, 0.1597, 0.95], ["O", 0.0326, 0.6161, 0.6369], ["Al", 0.9049, 0.3503, 0.5302], ["Al", 0.1706, 0.5541, 0.6554], ["O", 0.9296, 0.1513, 0.865], ["O", 0.5862, 0.6434, 0.9791], ["Al", 0.8257, 0.6253, 0.8994], ["O", 0.2485, 0.3612, 0.5086], ["O", 0.609, 0.1373, 0.9707], ["O", 0.1737, 0.1081, 0.8794], ["O", 0.7136, 0.0153, 0.6893], ["Al", 0.9568, 0.7238, 0.7638], ["O", 0.9619, 0.8364, 0.568], ["O", 0.6684, 0.5346, 0.7164], ["Al", 0.134, 0.5677, 0.8045], ["O", 0.7887, 0.7985, 0.9001], ["O", 0.6711, 0.2687, 0.737], ["Al", 0.3741, 0.8035, 0.9222], ["Al", 0.4432, 0.0769, 0.5295], ["O", 0.4593, 0.9342, 0.7231], ["Al", 0.1323, 0.2519, 0.5269], ["O", 0.3365, 0.3156, 0.6357], ["Al", 0.1999, 0.3262, 0.6619], ["O", 0.411, 0.6421, 0.9125], ["Al", 0.8216, 0.1386, 0.8239], ["O", 0.2016, 0.5562, 0.8532], ["O", 0.9758, 0.65, 0.9019], ["Al", 0.1108, 0.6676, 0.9273], ["O", 0.6245, 0.6378, 0.4745], ["O", 0.3103, 0.7583, 0.5011], ["O", 0.4504, 0.9658, 0.4893], ["O", 0.1344, 0.4307, 0.623], ["O", 0.2015, 0.3049, 0.9334], ["Al", 0.5652, 0.6572, 0.9251], ["O", 0.0574, 0.4088, 0.5355], ["O", 0.1254, 0.5749, 0.4677], ["O", 0.1898, 0.528, 0.9295], ["Al", 0.6037, 0.5105, 0.8521], ["Al", 0.3905, 0.7059, 0.6623], ["O", 0.1785, 0.5803, 0.5581], ["O", 0.0821, 0.1202, 0.7959], ["O", 0.6586, 0.1114, 0.4672], ["O", 0.4281, 0.3441, 0.9646], ["Al", 0.8918, 0.8975, 0.9239], ["O", 0.9896, 0.04, 0.6248], ["O", 0.3478, 0.4077, 0.88], ["O", 0.587, 0.4133, 0.8957], ["O", 0.363, 0.7986, 0.7879], ["Al", 0.7257, 0.6779, 0.7353], ["O", 0.2077, 0.4556, 0.6973], ["Al", 0.4381, 0.046, 0.871], ["O", 0.2159, 0.782, 0.9116], ["Al", 0.7496, 0.5311, 0.5913], ["O", 0.1722, 0.8773, 0.6198], ["Al", 0.799, 0.8885, 0.7897], ["O", 0.3788, 0.8293, 0.9781], ["O", 0.4566, 0.027, 0.8151], ["O", 0.2143, 0.3112, 0.7758], ["O", 0.767, 0.5293, 0.9419], ["O", 0.883, 0.4719, 0.5713], ["O", 0.4689, 0.5929, 0.8346], ["O", 0.2671, 0.5535, 0.7734], ["O", 0.534, 0.3935, 0.6675], ["Al", 0.619, 0.0099, 0.8189], ["Al", 0.478, 0.3775, 0.6124], ["Al", 0.656, 0.9464, 0.5662], ["O", 0.797, 0.0353, 0.9316], ["Al", 0.6634, 0.7114, 0.5212], ["O", 0.6314, 0.4435, 0.6059], ["Al", 0.7116, 0.1217, 0.519], ["O", 0.6641, 0.166, 0.8159], ["Al", 0.1573, 0.1598, 0.9321], ["Al", 0.3259, 0.5969, 0.5775], ["O", 0.469, 0.4306, 0.4891], ["Al", 0.9947, 0.1329, 0.6722], ["Al", 0.5624, 0.5128, 0.7575], ["Al", 0.6314, 0.13, 0.9157], ["O", 0.5342, 0.6434, 0.6482], ["O", 0.7801, 0.583, 0.6435], ["Al", 0.3871, 0.955, 0.7711], ["O", 0.3946, 0.2004, 0.5022], ["O", 0.9877, 0.2175, 0.5519], ["O", 0.5429, 0.8111, 0.9196], ["O", 0.2014, 0.1766, 0.5716], ["Al", 0.4993, 0.7314, 0.8075], ["O", 0.4499, 0.4096, 0.744], ["O", 0.088, 0.2264, 0.6441], ["O", 0.6722, 0.6536, 0.5713], ["O", 0.5786, 0.8354, 0.5386], ["Al", 0.4136, 0.8388, 0.5278], ["Al", 0.4538, 0.3322, 0.9097], ["O", 0.4779, 0.1816, 0.897], ["Al", 0.0579, 0.1564, 0.5959], ["O", 0.3021, 0.7092, 0.7058], ["Al", 0.7566, 0.8838, 0.6593], ["Al", 0.6499, 0.8529, 0.883], ["O", 0.4258, 0.7119, 0.5675], ["O", 0.4884, 0.1606, 0.7034]]}, "structure_after_r2scan": {"lattice_angstrom": [[11.355, 0.0, 0.0], [0.0, 11.355, 0.0], [0.0, 0.0, 31.913]], "sites_fractional": [["Ga", 0.0251, 0.0421, 0.4488], ["In", 0.2728, 0.2364, 0.4494], ["Ga", 0.9989, 0.4808, 0.4386], ["In", 0.2242, 0.7265, 0.4459], ["Ga", 0.5292, 0.0136, 0.4429], ["In", 0.76, 0.2707, 0.4476], ["Ga", 0.5163, 0.5172, 0.4488], ["In", 0.7541, 0.7376, 0.4401], ["P", 0.1293, 0.3609, 0.4001], ["P", 0.4011, 0.1269, 0.399], ["P", 0.118, 0.8836, 0.4041], ["P", 0.3874, 0.6279, 0.4027], ["P", 0.6192, 0.3837, 0.4021], ["P", 0.8936, 0.1411, 0.4022], ["P", 0.6221, 0.8722, 0.3997], ["P", 0.8972, 0.6239, 0.3985], ["Ga", 0.0054, 0.2527, 0.355], ["In", 0.2552, 0.0009, 0.3571], ["Ga", 0.0075, 0.7596, 0.3559], ["In", 0.2541, 0.5012, 0.3571], ["Ga", 0.5068, 0.2575, 0.3557], ["In", 0.759, 0.0074, 0.358], ["Ga", 0.4986, 0.7497, 0.3563], ["In", 0.7525, 0.5017, 0.3553], ["P", 0.1144, 0.125, 0.3113], ["P", 0.3856, 0.375, 0.3113], ["P", 0.1144, 0.625, 0.3113], ["P", 0.3856, 0.875, 0.3113], ["P", 0.6144, 0.125, 0.3113], ["P", 0.8856, 0.375, 0.3113], ["P", 0.6144, 0.625, 0.3113], ["P", 0.8856, 0.875, 0.3113], ["Ga", 0.0, 0.0, 0.2669], ["In", 0.25, 0.25, 0.2669], ["Ga", 0.0, 0.5, 0.2669], ["In", 0.25, 0.75, 0.2669], ["Ga", 0.5, 0.0, 0.2669], ["In", 0.75, 0.25, 0.2669], ["Ga", 0.5, 0.5, 0.2669], ["In", 0.75, 0.75, 0.2669], ["P", 0.1144, 0.375, 0.2224], ["P", 0.3856, 0.125, 0.2224], ["P", 0.1144, 0.875, 0.2224], ["P", 0.3856, 0.625, 0.2224], ["P", 0.6144, 0.375, 0.2224], ["P", 0.8856, 0.125, 0.2224], ["P", 0.6144, 0.875, 0.2224], ["P", 0.8856, 0.625, 0.2224], ["Ga", 0.0, 0.25, 0.1779], ["In", 0.25, 0.0, 0.1779], ["Ga", 0.0, 0.75, 0.1779], ["In", 0.25, 0.5, 0.1779], ["Ga", 0.5, 0.25, 0.1779], ["In", 0.75, 0.0, 0.1779], ["Ga", 0.5, 0.75, 0.1779], ["In", 0.75, 0.5, 0.1779], ["P", 0.1144, 0.125, 0.1334], ["P", 0.3856, 0.375, 0.1334], ["P", 0.1144, 0.625, 0.1334], ["P", 0.3856, 0.875, 0.1334], ["P", 0.6144, 0.125, 0.1334], ["P", 0.8856, 0.375, 0.1334], ["P", 0.6144, 0.625, 0.1334], ["P", 0.8856, 0.875, 0.1334], ["Ga", 0.9953, 0.0082, 0.09], ["In", 0.2404, 0.2537, 0.0858], ["Ga", 0.9967, 0.5011, 0.087], ["In", 0.2473, 0.7445, 0.0882], ["Ga", 0.4974, 0.0037, 0.0897], ["In", 0.7456, 0.2546, 0.0886], ["Ga", 0.4925, 0.5003, 0.0882], ["In", 0.742, 0.758, 0.0902], ["P", 0.0966, 0.3706, 0.0354], ["P", 0.3808, 0.1217, 0.0435], ["P", 0.1066, 0.8806, 0.0496], ["P", 0.3592, 0.5972, 0.0422], ["P", 0.6089, 0.3763, 0.0429], ["P", 0.8718, 0.1237, 0.0431], ["P", 0.603, 0.8776, 0.0435], ["P", 0.8728, 0.6281, 0.0469], ["Ga", 0.9529, 0.2577, 0.9933], ["In", 0.267, 0.9625, 0.0053], ["Ga", 0.9792, 0.768, 0.0072], ["In", 0.2485, 0.4461, 0.9819], ["Ga", 0.5011, 0.2406, 0.0], ["In", 0.741, 0.9978, 0.997], ["Ga", 0.475, 0.7404, 0.0101], ["In", 0.7151, 0.5363, 0.0034], ["O", 0.7655, 0.2561, 0.517], ["O", 0.3305, 0.933, 0.8901], ["O", 0.8847, 0.8204, 0.6486], ["O", 0.8763, 0.663, 0.7152], ["O", 0.2664, 0.044, 0.748], ["O", 0.9722, 0.5171, 0.8013], ["Al", 0.5893, 0.9248, 0.7169], ["Al", 0.3304, 0.558, 0.8705], ["Al", 0.748, 0.1435, 0.7164], ["Al", 0.6191, 0.5129, 0.6596], ["O", 0.3909, 0.4574, 0.5696], ["O", 0.6448, 0.9429, 0.7671], ["O", 0.5804, 0.0042, 0.8796], ["Al", 0.5394, 0.7355, 0.6031], ["Al", 0.9167, 0.4067, 0.8335], ["O", 0.3231, 0.0606, 0.6393], ["Al", 0.7421, 0.3835, 0.9141], ["O", 0.0458, 0.083, 0.7169], ["Al", 0.01, 0.8812, 0.613], ["Al", 0.6794, 0.2972, 0.79], ["Al", 0.3218, 0.1843, 0.6041], ["Al", 0.397, 0.3389, 0.5276], ["Al", 0.5127, 0.2971, 0.7098], ["O", 0.1984, 0.0228, 0.9506], ["Al", 0.2688, 0.4138, 0.745], ["O", 0.7879, 0.7667, 0.504], ["O", 0.7863, 0.728, 0.7813], ["Al", 0.2467, 0.7004, 0.7559], ["O", 0.8261, 0.2975, 0.8085], ["O", 0.0117, 0.9177, 0.9018], ["O", 0.5727, 0.8295, 0.8313], ["O", 0.2839, 0.6086, 0.6311], ["O", 0.7188, 0.23, 0.8966], ["Al", 0.1643, 0.9336, 0.9036], ["O", 0.8466, 0.1917, 0.6809], ["Al", 0.9704, 0.036, 0.7607], ["Al", 0.1681, 0.4049, 0.8903], ["O", 0.6453, 0.6248, 0.8795], ["O", 0.36, 0.9547, 0.5611], ["Al", 0.1665, 0.1683, 0.7495], ["O", 0.8288, 0.0991, 0.7644], ["O", 0.416, 0.8272, 0.6344], ["Al", 0.0358, 0.4978, 0.5845], ["O", 0.0928, 0.7051, 0.7737], ["Al", 0.8817, 0.8834, 0.5232], ["O", 0.9277, 0.8868, 0.766], ["Al", 0.3393, 0.0901, 0.6966], ["O", 0.8707, 0.8607, 0.978], ["O", 0.896, 0.3949, 0.4734], ["O", 0.4423, 0.2453, 0.5751], ["O", 0.0839, 0.6838, 0.9795], ["O", 0.9408, 0.9432, 0.4791], ["Al", 0.1599, 0.4926, 0.5114], ["Al", 0.8601, 0.1677, 0.9176], ["Al", 0.8903, 0.6622, 0.66], ["O", 0.7738, 0.9904, 0.5412], ["O", 0.8124, 0.4622, 0.8705], ["O", 0.8398, 0.305, 0.9524], ["O", 0.6129, 0.4366, 0.8017], ["O", 0.649, 0.8633, 0.6128], ["Al", 0.3043, 0.9199, 0.6135], ["Al", 0.0579, 0.1753, 0.8456], ["O", 0.6703, 0.7938, 0.6994], ["O", 0.1201, 0.1566, 0.4789], ["O", 0.2348, 0.2131, 0.7002], ["O", 0.5575, 0.6619, 0.7648], ["O", 0.5746, 0.0706, 0.5494], ["O", 0.0521, 0.3353, 0.8572], ["O", 0.7633, 0.9756, 0.8319], ["O", 0.9956, 0.1568, 0.9482], ["O", 0.0201, 0.6112, 0.636], ["Al", 0.8956, 0.3444, 0.529], ["Al", 0.1578, 0.5478, 0.6542], ["O", 0.9124, 0.1452, 0.8636], ["O", 0.5763, 0.6438, 0.9782], ["Al", 0.8095, 0.6186, 0.8985], ["O", 0.2404, 0.356, 0.5079], ["O", 0.5961, 0.1354, 0.9696], ["O", 0.1575, 0.1019, 0.8782], ["O", 0.6956, 0.0098, 0.6877], ["Al", 0.9397, 0.7249, 0.7614], ["O", 0.9611, 0.8379, 0.5651], ["O", 0.6541, 0.5306, 0.7157], ["Al", 0.115, 0.5645, 0.8037], ["O", 0.7717, 0.7942, 0.8995], ["O", 0.6552, 0.2663, 0.7359], ["Al", 0.3592, 0.7981, 0.9216], ["Al", 0.4299, 0.0638, 0.527], ["O", 0.4393, 0.9328, 0.7212], ["Al", 0.1233, 0.2469, 0.5259], ["O", 0.3246, 0.3107, 0.6346], ["Al", 0.1875, 0.3192, 0.6605], ["O", 0.395, 0.6343, 0.9132], ["Al", 0.8033, 0.1347, 0.8229], ["O", 0.1842, 0.5526, 0.8522], ["O", 0.9589, 0.646, 0.9017], ["Al", 0.0951, 0.6625, 0.9262], ["O", 0.62, 0.6287, 0.4737], ["O", 0.3044, 0.7405, 0.5005], ["O", 0.4369, 0.9552, 0.4866], ["O", 0.1234, 0.4257, 0.6215], ["O", 0.1874, 0.2989, 0.9325], ["Al", 0.55, 0.6518, 0.9243], ["O", 0.0487, 0.4028, 0.5343], ["O", 0.1182, 0.5691, 0.4669], ["O", 0.1738, 0.5226, 0.9284], ["Al", 0.5844, 0.5055, 0.8514], ["Al", 0.3768, 0.6995, 0.6619], ["O", 0.1671, 0.5755, 0.5575], ["O", 0.064, 0.116, 0.7946], ["O", 0.6498, 0.106, 0.4665], ["O", 0.4151, 0.3422, 0.9639], ["Al", 0.8768, 0.8919, 0.923], ["O", 0.9791, 0.0355, 0.6234], ["O", 0.3309, 0.4031, 0.879], ["O", 0.5702, 0.4079, 0.8947], ["O", 0.3463, 0.7941, 0.7868], ["Al", 0.7096, 0.6736, 0.7339], ["O", 0.1952, 0.4482, 0.6959], ["Al", 0.4213, 0.0418, 0.8705], ["O", 0.2015, 0.7756, 0.9106], ["Al", 0.739, 0.5242, 0.5907], ["O", 0.1614, 0.872, 0.6206], ["Al", 0.7793, 0.884, 0.788], ["O", 0.3674, 0.8271, 0.9773], ["O", 0.4388, 0.0218, 0.8145], ["O", 0.1984, 0.305, 0.7732], ["O", 0.7515, 0.5247, 0.941], ["O", 0.8734, 0.4667, 0.5704], ["O", 0.4502, 0.5892, 0.8343], ["O", 0.247, 0.5497, 0.7722], ["O", 0.5202, 0.3887, 0.6664], ["Al", 0.601, 0.0053, 0.8178], ["Al", 0.4668, 0.3733, 0.6113], ["Al", 0.6432, 0.9379, 0.5642], ["O", 0.7822, 0.0305, 0.9306], ["Al", 0.6542, 0.703, 0.5205], ["O", 0.6208, 0.4368, 0.6053], ["Al", 0.6998, 0.1166, 0.5187], ["O", 0.6456, 0.1616, 0.8147], ["Al", 0.1422, 0.1543, 0.9308], ["Al", 0.315, 0.5919, 0.5768], ["O", 0.4639, 0.4147, 0.4866], ["Al", 0.9783, 0.1292, 0.6705], ["Al", 0.5467, 0.5087, 0.7565], ["Al", 0.616, 0.1253, 0.9148], ["O", 0.5207, 0.636, 0.6481], ["O", 0.7671, 0.5784, 0.6426], ["Al", 0.3694, 0.95, 0.7704], ["O", 0.3818, 0.1909, 0.5025], ["O", 0.9786, 0.2115, 0.5505], ["O", 0.5256, 0.8049, 0.9176], ["O", 0.1917, 0.1721, 0.5713], ["Al", 0.482, 0.7263, 0.8069], ["O", 0.4335, 0.4067, 0.7427], ["O", 0.0703, 0.2245, 0.643], ["O", 0.6605, 0.647, 0.571], ["O", 0.5685, 0.8282, 0.5354], ["Al", 0.4043, 0.8274, 0.5264], ["Al", 0.437, 0.3277, 0.9089], ["O", 0.4606, 0.177, 0.8963], ["Al", 0.0476, 0.1524, 0.5948], ["O", 0.2872, 0.7041, 0.7051], ["Al", 0.7411, 0.8788, 0.6581], ["Al", 0.6336, 0.8478, 0.8818], ["O", 0.4171, 0.7056, 0.5675], ["O", 0.4734, 0.1562, 0.7033]]}, "definitions": "The barrier for holes is the channel's valence edge less the insulator's, and that for electrons is the insulator's conduction edge less the channel's. By our own rule, the glass's valence edge passes over one filled level for every 20 anions, which in oxides usually puts it 0.2 to 0.7 eV under the highest, and with nitrogen can put it further. Its conduction edge passes over up to as many empty levels that are spread over fewer than ten atoms.", "run_times": ["r²SCAN and HSE06 on the channel's crystal in our DFT code (8 atoms): 85 s on 16 vCPUs (Intel Xeon).", "melt, quench and vibrations of the glass with PET-MAD, 6 runs (125 atoms): 1,840 to 2,189 s each on 4 vCPUs (Intel Xeon).", "r²SCAN relaxation of the glass in our DFT code, 6 runs (125 atoms): 111 to 282 s each on 16 vCPUs (AMD EPYC, Intel Xeon).", "levels of the glass in our DFT code, once with HSE06 and twice with dielectric-dependent PBE0, 6 runs (125 atoms): 141 to 354 s each on 16 vCPUs (AMD EPYC, Intel Xeon).", "melt and quench of the insulator on the channel with PET-MAD, 10 runs (255 atoms): 770 to 1,916 s each on 16 vCPUs (AMD EPYC, Intel Xeon).", "r²SCAN relaxation of the stack in our DFT code, 10 runs (255 atoms): 123 to 372 s each on 16 vCPUs (AMD EPYC)."]}